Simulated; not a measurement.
{"formula": "Ti4O7", "space_group": "P-1", "property": "relaxed structure and ground state", "method": {"name": "AM05", "program": "VASP 6.6.1", "in_general": "The crystal is relaxed with density functional theory in VASP, a plane-wave PAW code, using AM05, a GGA functional, with spin. DFT starts from a learned potential's guess (PET-MAD or PET-OMat) where that lies near the starting structure, and from the starting structure too where the guess goes far. A few collinear magnetic orders are tried wherever a moment survives, and the relaxation keeps the starting symmetry unless such an order lowers it. All this is at 0 K, for perfectly ordered crystals, without zero-point energy, spin–orbit coupling, a Hubbard U or long-range dispersion forces. VASP gives the energies, forces and stresses, and our own optimiser moves the atoms and the cell, with the stress corrected for the finite cutoff.", "caveats": ["The ground state's runs didn't search the filling of the open d or f shell, so a state of lower energy, perhaps with a gap, may have been missed."]}, "values": {"volume_Å3_per_atom": 10.4, "density_g_per_cm3": 4.4, "band_gap_eV": 0.0, "magnetic_order": "ferromagnetic", "net_spin_moment_μB_per_formula_unit": 0.61, "largest_atomic_spin_moment_μB": 0.18}, "structure": {"cell": {"a": 5.565, "b": 6.862, "c": 7.109, "alpha": 64.06, "beta": 71.04, "gamma": 75.17}, "sites": [["Ti", "2i", 0.183, 0.0953, 0.2652], ["Ti", "2i", 0.1858, 0.0956, 0.7612], ["Ti", "2i", 0.2849, 0.624, 0.5921], ["Ti", "2i", 0.2832, 0.6343, 0.0839], ["O", "2i", 0.0249, 0.1738, 0.5191], ["O", "2i", 0.0844, 0.3858, 0.7663], ["O", "2i", 0.1727, 0.7783, 0.7981], ["O", "2i", 0.2056, 0.9471, 0.0675], ["O", "2i", 0.3544, 0.3376, 0.088], ["O", "2i", 0.39, 0.535, 0.347], ["O", "2i", 0.465, 0.8961, 0.372]], "relaxed_in": "AM05", "starting_structure": "a measured one from the Crystallography Open Database", "before_relaxation": {"space_group": "P-1", "cell": {"a": 5.594, "b": 6.913, "c": 7.13, "alpha": 64.09, "beta": 70.98, "gamma": 75.32}, "sites": [["Ti", "2i", 0.1813, 0.0987, 0.2582], ["Ti", "2i", 0.1875, 0.1005, 0.7573], ["Ti", "2i", 0.2826, 0.6281, 0.5915], ["Ti", "2i", 0.2828, 0.6319, 0.0892], ["O", "2i", 0.0271, 0.1692, 0.5218], ["O", "2i", 0.0862, 0.3862, 0.7631], ["O", "2i", 0.1762, 0.7792, 0.8001], ["O", "2i", 0.2091, 0.9468, 0.0622], ["O", "2i", 0.3536, 0.3404, 0.083], ["O", "2i", 0.3915, 0.5318, 0.3456], ["O", "2i", 0.4602, 0.8956, 0.373]]}}, "measured": ["Measured at an unlisted temperature: a = 5.594 Å, b = 6.913 Å, c = 7.130 Å, α = 64.09°, β = 70.98° and γ = 75.32° (Hodeau and Marezio, Journal of Solid State Chemistry, 1979; COD 1008049). The relaxed volume is 1.6% smaller. In the measured cell, the relaxed fractional coordinates put every atom within 0.05 Å of its measured place."], "notes_on_the_results": {"notes": ["Relaxed Ti₄O₇: space group P-1, 22 atoms in the primitive cell, 10.40 Å³ per atom, 4.40 g/cm³", "Neighbours: Ti1, Ti2, Ti3 and Ti4 have 6 O at 1.86 to 2.15 Å [TiO₆ octahedron, uneven bonds, angles 77 to 105°]. O1, O3 and O4 have 4 Ti at 1.97 to 2.15 Å. O2, O5, O6 and O7 have 3 Ti at 1.86 to 2.08 Å. The shortest Ti–Ti distance is 2.79 Å.", "Elemental O couldn't be calculated in AM05, so there is no formation energy.", "Magnetism: undecided, since the lowest states are too close to rank with confidence. One has no moments, and the results here are for another, which is ferromagnetic, with a net moment of 0.61 μB per formula unit (μ₀M = 0.062 T). The moments within atomic spheres, whose radii are about 0.4 of each atom's shortest bond and so grow with it, are Ti1 0.05, Ti2 0.06, Ti3 0.13, Ti4 0.18 μB.", "This is the lowest state found from ten collinear starts. On the structure relaxed from parallel spins, rougher runs with fewer k-points give the states these energies in meV per magnetic atom: parallel, 0; no moments, +2.5. With each relaxed and with the full k-points, the best other state lies 0.1 meV per magnetic atom higher. The atoms that count as magnetic here are half of the Ti.", "Band gap (AM05): none, so it is a metal. The density of states at the Fermi level, averaged over about 0.1 eV, is 0.54 per eV per atom. Its spin polarisation is 25%, in favour of the majority spin."]}, "run_times": {"this_calculation": ["The learned potential PET-MAD, first guess at the structure, which DFT may not use (22 atoms): 12 s on 4 vCPUs (AMD EPYC).", "VASP, AM05 single point, 13 runs: from 81 s (22 atoms, 24 k-points, spin-polarised, light settings) to 16 min (44 atoms, 32 k-points, spin-polarised, light settings) on 32 vCPUs, summing to 80 min.", "The learned potential PET-OMat, finite-difference Hessian to precondition DFT's relaxation, 2 runs (22 atoms): 12 to 15 s each on 4 vCPUs (AMD EPYC).", "VASP, AM05 relaxation, 2 runs (22 atoms, 100 k-points): 12 min (4 steps) and 16 min (spin-polarised, 5 steps) on 32 vCPUs (AMD EPYC).", "VASP, AM05 single point with band energies (22 atoms, 216 k-points, bands at 294 k-points, spin-polarised): 30 min on 32 vCPUs (AMD EPYC).", "Together these used 74 vCPU-hours."]}}